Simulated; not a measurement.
{"formula": "Al5C3N", "space_group": "P6_3/mmc", "property": "electronic permittivity and Born charges", "method": {"name": "HSE06 perturbation theory, with the ions held, on the structure from r²SCAN", "program": "dft", "known_error": "In our tests of HSE06 on 19 crystals without moments, the electronic permittivity was typically 2% from the measured one, and at worst 35% too low."}, "notes": ["The indices and the reflectance, at normal incidence, hold well below the gap and above the vibrations, and the polarisability is by Clausius and Mossotti's relation. A single permittivity is a mean over directions, and the single index and the reflectance follow from the mean electronic permittivity. The principal indices are listed lowest first, and the birefringence is their spread.", "Tensors have x along a and y in the plane of a and b, and a Born tensor is that of the atom at its site's listed position, with a row for each direction of the field. An element's sites are numbered in the structure's order.", "The structure's stability wasn't tested in HSE06.", "The remaining notes are on the crystal's structure and ground state.", "A measured crystal that otherwise matches it is reported with a distortion to a lower symmetry, which the calculated one lacks.", "The gap in r²SCAN is typically 20 to 30% too narrow, by our tests."], "caution": "Some of these results are doubtful; see the notes after them.", "structure": {"cell": {"a": 3.328, "c": 20.805}, "sites": [["Al", "2c", "1/3", "2/3", 0.25], ["Al", "4e", 0, 0, 0.1541], ["Al", "4f", "1/3", "2/3", 0.0479], ["C", "2a", 0, 0, 0], ["C", "4f", "1/3", "2/3", 0.1401], ["N", "2b", 0, 0, 0.25]], "relaxed_in": "r²SCAN", "starting_structure": "a calculated one from the Alexandria database"}, "values": {"electronic_permittivity": 6.37, "refractive_index": 2.52, "principal_refractive_indices": [2.48, 2.48, 2.609], "birefringence": 0.129, "reflectance_below_the_gap": 0.187, "electronic_polarisability_Å3_per_formula_unit": 15.3, "electronic_permittivity_tensor": [[6.15, 0, 0], [0, 6.15, 0], [0, 0, 6.81]], "born_charges_e": [{"site": "Al1", "mean": 3.03, "tensor": [[2.37, 0, 0], [0, 2.37, 0], [0, 0, 4.35]]}, {"site": "Al2", "mean": 2.43, "tensor": [[2.42, 0, 0], [0, 2.42, 0], [0, 0, 2.46]]}, {"site": "Al3", "mean": 2.5, "tensor": [[2.55, 0, 0], [0, 2.55, 0], [0, 0, 2.42]]}, {"site": "C1", "mean": -3.62, "tensor": [[-3.97, 0, 0], [0, -3.97, 0], [0, 0, -2.92]]}, {"site": "C2", "mean": -3.04, "tensor": [[-2.86, 0, 0], [0, -2.86, 0], [0, 0, -3.4]]}, {"site": "N", "mean": -3.2, "tensor": [[-2.61, 0, 0], [0, -2.61, 0], [0, 0, -4.37]]}]}, "ground_state": {"method": "r²SCAN", "program": "dft", "energy_above_hull_meV_per_atom": 47, "magnetic_order": "none"}, "notes_on_the_results": {"notes": ["Those differ slightly, which adds to the error of any difference between the runs, and can by itself fail a check.", "The field's k-mesh was a little too coarse. So HSE06's response is corrected by two thirds of the change that r²SCAN shows from that mesh to a converged one, since HSE06's electronic permittivity changed by about that share in our tests. Uncorrected, the mean electronic permittivity is 6.26."]}, "run_times": {"this_property": ["HSE06 single point (18 atoms, 27 k-points): 7 s on 16 vCPUs (AMD EPYC).", "HSE06 DFPT permittivity and Born charges with their ground state (18 atoms, 27 k-points): 3.5 min on 16 vCPUs (AMD EPYC).", "r²SCAN DFPT permittivity and Born charges with their ground state (18 atoms, 27 k-points): 33 s on 4 vCPUs (AMD EPYC).", "r²SCAN DFPT permittivity and Born charges with their ground state (18 atoms, 128 k-points, further k-points of its own for the field's response): 13 s on 16 vCPUs (AMD EPYC).", "Together these used 64 vCPU-minutes."]}}